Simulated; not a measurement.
{"property": "formation energy and charge levels of a defect in a 2D semiconductor or insulator", "host": "monolayer PtSe₂ (1T)", "formula": "PtSe2", "defect": "Ga on a site of Se", "symbol": "Ga_Se", "series": ["Atoms on a site of Se, in monolayer PtSe₂, with what is put in changing", "Monolayers with Ga on the site of an anion, with the host changing"], "method": "Plane-wave PAW DFT in our DFT code, on a free-standing monolayer that repeats only in its plane, with no symmetry and no vibrations. r²SCAN+rVV10 made 76 rough relaxations in a cell of 36 sites at one k-point, from different sites, remade bonds, random moves and net spins, and from the lowest neutral shapes among 120 relaxations in a learned potential. The search had no starts from the learned potential PET-MAD. In 3,051 other cases its starts gave a neutral form over 0.1 eV (4% of a typical gap) below the other first starts' in 1.0%, and such a form of another defect in 2.4%. That test covered only neutral states. r²SCAN+rVV10 relaxed the lowest few at each charge in the main cell of 75 sites at Γ, and HSE06, which has no dispersion here, relaxed the lowest few of those, and each charge's shape at the next. r²SCAN+rVV10 also tried HSE06's lowest. rev-vdW-DF2 relaxed only r²SCAN+rVV10's lowest, or failing that HSE06's. Each of these three functionals has its own lattice, which is held. Forces were brought under 0.025 eV/Å. The charges from −2 to +2 were tried. The screened hybrid is a single point on HSE06's structure. It is r²SCAN with a share of exact exchange that follows the sheet's calculated screening, from 6% at short range to 100% at long range. Spin–orbit coupling is only in the values that name it, which are single points with any moment along the normal. Each listed charge's lowest state in the main cell was tested by our DFT code's search for lower electronic states. A charged cell is corrected to a lone defect by our own form of the dielectric-slab correction (after Komsa and others, Phys. Rev. X 4, 031044), with r²SCAN+rVV10's static polarisabilities and the far atoms' potentials.", "lab_check_and_known_error": "This kind missed its lab check for levels, sites and ionisation energies, and passed it for the type of doping. The levels were measured by tunnelling in Mo and W dichalcogenides on substrates, while these sheets are free, and are themselves uncertain by 0.1 to 0.35 eV. With spin–orbit shifts added, HSE06's one-electron levels missed 21 measured depths by 0.30 eV on average (14% of the gap, against a mark of 10%), mostly by being shallower, and ordered 87% of clearly different pairs rightly. Its charge transition levels missed 12 by 0.29 eV (15%), the screened hybrid's by 0.27 (14%), and both ordered only 55% rightly. HSE06 had the measured type of doping in 24 of 26 cases, and the site, shape or spin in 10 of 14, some of them measured on thicker crystals, and two hosts' ionisation energies missed by 3% on average. Before doubtful measurements were set aside those were 25 of 29, 10 of 15 and, for three hosts, 6%. No formation energy was checked against a measurement. In r²SCAN+rVV10, and mostly in Mo and W dichalcogenides, a cell about twice as large moved formation energies and levels by 0.02 eV on average (under 1% of the mean energy or gap), though a shallow carrier's can move by 0.2. In that functional VASP repeated 49 formation energies to 0.02 eV on average (0.7% of their mean size), and 99 levels to under 0.01 eV (0.3% of the gap). In 59 cases from across this kind, a search with three times the starts found an HSE06 state that was over 0.1 eV lower (4% of a typical gap) at 10 of 195 charges, by up to 0.85 eV, though at none in a Mo or W dichalcogenide.", "definitions": "A defect counts as named while its guests stay near their sites and no other atom leaves its own by most of a bond. Other defects of the same atoms, such as swaps, weren't searched in full. Charge transition levels are thermodynamic, between the lowest shapes and spins found at each charge, and include the weakly screened energy of charging a sheet in vacuum. Of the band gaps, only the screened hybrid's and G₀W₀'s have that energy too, so a level just beyond another method's edge (a negative depth) can be inside a free sheet's gap. The screened hybrid's depths can be a few tenths of an eV too large, as its gap is mostly wider than G₀W₀'s and lacks spin–orbit coupling. A substrate or a dielectric would narrow the gap, and make donors and acceptors shallower. A carrier spreads over the cell if its mean weight on the outer half of the atoms is over 60% of that on all. A charge that is only such a carrier isn't counted, and a method that doesn't hold a charge has no value for its levels. A defect that is positive at mid-gap acts as a donor, and one that is negative as an acceptor, while a neutral one may still be a deep trap. There two charges are given where a level lies within 0.1 eV, and a neutral defect's spread carrier counts as given up. The screening length is 2π times the in-plane polarisability. One-electron levels are Kohn–Sham eigenvalues above that method's valence band, aligned by the far atoms with no charge correction. They're among the ten bands on either side of the last filled one, less those that spread over the cell. Without spin or spin–orbit coupling each holds two electrons. HSE06's solid reservoirs have r²SCAN+rVV10's cells, which are scaled to its own minimum unless they hold layers, chains or molecules. In a limit that is rich in one of the host's elements, the monolayer sets the other's, and no further compound is considered. A method in which the monolayer is unstable against its elements has no such limits. Heights count from the bent sheet, and nearest atoms are in Å from the defect's middle, with z along the normal. Moments are Hirshfeld's. A small v is a vacancy.", "notes": ["HSE06 suits metals poorly, so its formation energies that rest on metallic Pt are less sure, though the levels don't rest on that. In HSE06, r²SCAN+rVV10 and rev-vdW-DF2 that metal has a cohesion of about 4.9, 6.1 and 5.9 eV an atom.", "In r²SCAN+rVV10 the level to the charge +2 lies well inside the valence band, and isn't listed.", "In r²SCAN+rVV10 the level to the charge -2 lies well inside the conduction band, and isn't listed."], "host_values": {"lattice_constants_Å": {"HSE06": [3.692], "r²SCAN+rVV10": [3.684], "rev-vdW-DF2": [3.719]}, "bonds_in_HSE06_Å": {"Pt–Se": [2.5]}, "band_gap_eV": {"HSE06": 1.98, "screened hybrid": 2.47, "r²SCAN+rVV10": 1.57, "rev-vdW-DF2": 1.3, "r²SCAN+rVV10 with spin–orbit coupling": 1.4, "G₀W₀ from r²SCAN, on HSE06's structure": 2.35}, "valence_band_from_the_vacuum_eV": {"HSE06": -6.13, "screened hybrid": -6.44, "r²SCAN+rVV10": -5.95, "rev-vdW-DF2": -5.86, "r²SCAN+rVV10 with spin–orbit coupling": -5.75}, "static_screening_length_in_r²SCAN+rVV10_Å": 45.9, "formation_energy_eV_per_formula_unit": {"HSE06": -1.55, "r²SCAN+rVV10": -1.06, "rev-vdW-DF2": -0.88}}, "formation_energy_when_neutral_eV": {"caution": "Some of these results are doubtful; see the notes after them.", "from solid Ga (Cmce) and solid Se (P3_121)": {"HSE06": 1.3, "r²SCAN+rVV10": 1.32, "rev-vdW-DF2": 1.09}, "on the two limits": "They are lower bounds, since a guest's own compounds with the host's elements may form first, which can raise them by several eV.", "Pt-rich, with Ga from solid Ga (Cmce)": {"HSE06": 0.52, "r²SCAN+rVV10": 0.79, "rev-vdW-DF2": 0.65}, "Se-rich, with Ga from solid Ga (Cmce)": {"HSE06": 1.3, "r²SCAN+rVV10": 1.32, "rev-vdW-DF2": 1.09}, "notes_on_the_results": {"caution": ["The defect overlaps its images, so this value depends on the cell's size. In r²SCAN+rVV10 it moves by +0.16 eV from Γ to the zone's boundary."]}}, "charge_with_the_Fermi_level_at_mid_gap": {"HSE06": "0 or -1", "screened hybrid": "0", "r²SCAN+rVV10": "0", "rev-vdW-DF2": "0"}, "charges_stable_within_the_gap": {"HSE06": [1, 0, -1], "screened hybrid": [1, 0, -1]}, "charge_transition_levels": [{"transition": "(+1/0)", "from_the_vacuum_eV": {"HSE06": -5.81, "screened hybrid": -5.81, "r²SCAN+rVV10": -5.77, "rev-vdW-DF2": -5.77, "r²SCAN+rVV10 with spin–orbit coupling": -5.79}, "above_the_valence_band_eV": {"HSE06": 0.32, "screened hybrid": 0.63, "r²SCAN+rVV10": 0.18, "rev-vdW-DF2": 0.09, "r²SCAN+rVV10 with spin–orbit coupling": -0.04}, "below_the_conduction_band_eV": {"HSE06": 1.66, "screened hybrid": 1.84, "r²SCAN+rVV10": 1.39, "rev-vdW-DF2": 1.21, "r²SCAN+rVV10 with spin–orbit coupling": 1.43}}, {"transition": "(0/-1)", "from_the_vacuum_eV": {"HSE06": -5.09, "screened hybrid": -5.07, "r²SCAN+rVV10": -5.01, "rev-vdW-DF2": -5.0, "r²SCAN+rVV10 with spin–orbit coupling": -4.95}, "above_the_valence_band_eV": {"HSE06": 1.04, "screened hybrid": 1.37, "r²SCAN+rVV10": 0.94, "rev-vdW-DF2": 0.86, "r²SCAN+rVV10 with spin–orbit coupling": 0.8}, "below_the_conduction_band_eV": {"HSE06": 0.94, "screened hybrid": 1.1, "r²SCAN+rVV10": 0.63, "rev-vdW-DF2": 0.44, "r²SCAN+rVV10 with spin–orbit coupling": 0.59}}], "agreement_of_the_methods": "HSE06, r²SCAN+rVV10 and rev-vdW-DF2 agree on the sign of the formation energy from the elements, and span 0.23 eV, or 17% of the largest. HSE06, screened hybrid, r²SCAN+rVV10 and rev-vdW-DF2 agree on its charge at mid-gap, though a level lies close to there. From the vacuum, the 4 functionals' (+1/0) levels span 0.04 eV, or 2% of HSE06's gap. From the vacuum, the 4 functionals' (0/-1) levels span 0.09 eV, or 5% of HSE06's gap.", "states": [{"charge": 1, "method": "HSE06", "net_spin_μB": 2, "structure": "One Ga lies 0.31 Å inwards from a site of Se, with 3 Pt at 2.42 Å.", "largest_moments_μB": ["Se 0.31", "Se 0.31", "Se 0.31", "Ga 0.10", "Pt 0.10", "Pt 0.10", "Pt 0.10"], "Bader_charges_e": ["Ga +0.90"], "one_electron_levels_in_the_gap_eV": {"HSE06": ["1.75: up, empty, 36% on Se, 35% on Pt, 29% on Ga", "0.82 (×2): down, empty, 66% on Se, 25% on Pt, 9% on Ga"], "r²SCAN+rVV10 with spin–orbit coupling": ["0.08: filled", "0.27: empty", "0.43: empty", "1.26: empty", "1.37: empty"]}, "charge_correction_eV": 0.74, "nearest_atoms": ["Ga 0.00 0.00 1.02", "Pt -1.92 1.11 0.05", "Pt 1.92 1.11 0.05", "Pt 0.00 -2.22 0.06", "Se 0.00 2.12 -1.23", "Se -1.83 -1.06 -1.23", "Se 1.84 -1.06 -1.23", "Se -3.73 0.02 1.34", "Se -1.88 3.22 1.34", "Se 3.73 0.02 1.34", "Se 1.88 3.22 1.34", "Se 1.85 -3.24 1.34", "Se -1.85 -3.24 1.34"], "next_states_found": [{"higher_by_eV": {"HSE06": 0.24}, "net_spin_μB": 0, "structure": "One Ga lies 0.26 Å inwards and 0.18 Å sideways from a site of Se, with 3 Pt at 2.34, 2.48 and 2.50 Å."}]}, {"charge": 0, "method": "HSE06", "net_spin_μB": 1, "structure": "One Ga lies 0.35 Å inwards and 0.08 Å sideways from a site of Se, with 3 Pt at 2.37, 2.43 and 2.45 Å.", "largest_moments_μB": ["Se 0.28", "Se 0.23", "Pt 0.11", "Pt 0.09"], "Bader_charges_e": ["Ga +0.90"], "one_electron_levels_in_the_gap_eV": {"HSE06": ["0.21: up, filled, 74% on Se, 21% on Pt, 5% on Ga", "0.37: up, filled, 71% on Se, 22% on Pt, 7% on Ga", "1.95: up, empty, 42% on Se, 35% on Pt, 23% on Ga", "0.48: down, filled, 70% on Se, 22% on Pt, 8% on Ga", "0.90: down, empty, 65% on Se, 27% on Pt, 8% on Ga"], "r²SCAN+rVV10 with spin–orbit coupling": ["0.10: filled", "0.27 (×2): filled", "0.49: empty", "1.38: empty"]}, "nearest_atoms": ["Ga 0.00 0.00 0.96", "Pt -0.02 -2.17 0.01", "Pt 1.87 1.22 0.02", "Pt -1.90 1.21 0.02", "Se 1.81 -0.97 -1.25", "Se -1.85 -0.97 -1.25", "Se -0.02 2.23 -1.27", "Se 1.82 -3.18 1.30", "Se -3.71 0.10 1.32", "Se 3.68 0.10 1.32", "Se -1.86 -3.18 1.30", "Se -1.88 3.31 1.30", "Se 1.85 3.32 1.30"]}, {"charge": -1, "method": "HSE06", "net_spin_μB": 0, "structure": "One Ga lies 0.40 Å inwards from a site of Se, with 3 Pt at 2.40 Å.", "Bader_charges_e": ["Ga +0.93"], "one_electron_levels_in_the_gap_eV": {"HSE06": ["0.53 (×2): filled, 70% on Se, 23% on Pt, 7% on Ga"], "r²SCAN+rVV10 with spin–orbit coupling": ["0.33 (×2): filled", "0.48 (×2): filled"]}, "charge_correction_eV": 0.7, "nearest_atoms": ["Ga 0.00 0.00 0.88", "Pt 0.00 -2.22 -0.02", "Pt -1.92 1.11 -0.02", "Pt 1.92 1.11 -0.02", "Se 1.84 -1.06 -1.28", "Se -1.84 -1.06 -1.28", "Se 0.00 2.13 -1.28", "Se 3.72 0.02 1.27", "Se -3.72 0.02 1.27", "Se -1.88 3.21 1.27", "Se 1.84 -3.23 1.28", "Se 1.88 3.21 1.27", "Se -1.84 -3.23 1.27"]}], "lowest_neutral_shapes_of_the_search": [{"method": "r²SCAN+rVV10, roughly, in the small cell", "above_the_lowest_eV": 0.0, "net_spin_μB": 1, "structure": "One Ga lies 0.35 Å inwards and 0.06 Å sideways from a site of Se, with 3 Pt at 2.37, 2.40 and 2.45 Å."}, {"method": "r²SCAN+rVV10, roughly, in the small cell", "above_the_lowest_eV": 0.42, "net_spin_μB": 3, "structure": "One Ga lies 0.10 Å outwards from a site of Se, with 3 Pt at 2.55 Å."}], "run_times": ["r²SCAN+rVV10 single point in our DFT code (36 atoms): 16 s on 4 vCPUs (AMD EPYC).", "r²SCAN+rVV10 rough relaxations of the search, up to eight in turn, in our DFT code, 18 runs (36 atoms): 58 to 2,486 s each on 4 vCPUs (AMD EPYC 9755).", "relaxations with a learned potential, and not DFT (36 atoms): 5 s on one shared H100.", "r²SCAN+rVV10 single point in our DFT code, 5 runs (75 atoms): 33 to 206 s each on 16 vCPUs (AMD EPYC, AMD EPYC 9755, Intel Xeon 6975P-C).", "r²SCAN+rVV10 relaxation in our DFT code, 9 runs (75 atoms): 110 to 331 s each on 16 vCPUs (AMD EPYC 9755, Intel Xeon 6975P-C, Intel Xeon Platinum 8488C).", "HSE06 single point in our DFT code (75 atoms): 15 s on one H200.", "HSE06 relaxation in our DFT code, 6 runs (75 atoms): 14 to 22 s each on one H100.", "HSE06 search for a lower electronic state in our DFT code, 4 runs (75 atoms): 25 to 63 s each on one H100.", "r²SCAN+rVV10 search for a lower electronic state in our DFT code, 4 runs (75 atoms): 345 to 1,119 s each on 16 vCPUs (AMD EPYC 9755, Intel Xeon 6975P-C).", "screened hybrid single point in our DFT code (75 atoms): 23 s on one H200.", "screened hybrid single point with a search for a lower electronic state in our DFT code, 3 runs (75 atoms): 41 to 99 s each on one H100.", "rev-vdW-DF2 single point in our DFT code (75 atoms): 21 s on 16 vCPUs (AMD EPYC).", "rev-vdW-DF2 relaxation with a search for a lower electronic state in our DFT code, 3 runs (75 atoms): 60 to 205 s each on 16 vCPUs (AMD EPYC 9755, Intel Xeon 6975P-C).", "r²SCAN+rVV10 spin–orbit single point in our DFT code (75 atoms): 12 s on one H100.", "r²SCAN+rVV10 spin–orbit single point with a search for a lower electronic state in our DFT code, 3 runs (75 atoms): 25 to 92 s each on one H100."]}